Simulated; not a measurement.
{"formula": "Na2Cr2O7", "space_group": "P-1", "property": "spin–orbit splittings at the band edges", "method": {"name": "r²SCAN with spin–orbit coupling", "program": "dft", "known_error": "In our tests on 11 semiconductors with no atom heavier than tellurium, r²SCAN's split-off energies were typically 5% under the measured ones (in Carrier and Wei, arXiv:cond-mat/0403409), while its gaps are usually too narrow, and its spin splittings have had only one test against measurement (Sakano et al., arXiv:1205.3005)."}, "notes": ["The bands, and so the gap, were made self-consistent with spin–orbit coupling, with no atom moved.", "The crystal has an inversion, which with time reversal keeps every level twofold, so no band's spins are split.", "Coordinates of k are in the reciprocal axes of the conventional cell.", "The remaining notes are on the crystal's structure and ground state.", "In a chromate or an alkali metal's vanadate, the gap in r²SCAN can be too wide, as four were by 15 to 23% in our tests."], "structure": {"cell": {"a": 7.698, "b": 9.252, "c": 9.936, "alpha": 75.97, "beta": 70.97, "gamma": 70.38}, "sites": [["Na", "2i", 0.0254, 0.0982, 0.2382], ["Na", "2i", 0.033, 0.2663, 0.8547], ["Na", "2i", 0.4682, 0.7897, 0.3194], ["Na", "2i", 0.473, 0.3921, 0.2788], ["Cr", "2i", 0.1719, 0.5899, 0.5813], ["Cr", "2i", 0.2059, 0.1565, 0.4915], ["Cr", "2i", 0.2979, 0.3735, 0.0343], ["Cr", "2i", 0.3207, 0.9091, 0.9478], ["O", "2i", 0.0723, 0.3337, 0.4125], ["O", "2i", 0.0929, 0.1206, 0.6578], ["O", "2i", 0.1164, 0.311, 0.0603], ["O", "2i", 0.1442, 0.8637, 0.9327], ["O", "2i", 0.2062, 0.4154, 0.664], ["O", "2i", 0.2265, 0.0223, 0.4049], ["O", "2i", 0.2296, 0.6956, 0.6575], ["O", "2i", 0.2392, 0.5248, 0.1095], ["O", "2i", 0.2933, 0.914, 0.114], ["O", "2i", 0.3012, 0.5926, 0.4164], ["O", "2i", 0.3304, 0.0753, 0.8537], ["O", "2i", 0.3988, 0.4066, 0.8658], ["O", "2i", 0.4102, 0.1793, 0.4748], ["O", "2i", 0.4664, 0.2324, 0.1197]], "relaxed_in": "r²SCAN", "starting_structure": "a calculated one from the Materials Project"}, "values": {"r²SCAN_gap_without_the_coupling_eV": 2.83, "r²SCAN_gap_with_the_coupling_eV": 2.83, "valence_top_at": "zone-boundary point k = (0.5, 0, 0.5)", "conduction_bottom_at": "zone-boundary point k = (0, 0, 0.5)", "valence_spin_splitting_meV": 0, "valence_spin_splitting_coefficient_α_eV_Å": 0, "conduction_spin_splitting_meV": 0, "conduction_spin_splitting_coefficient_α_eV_Å": 0}, "ground_state": {"method": "r²SCAN", "program": "dft", "energy_above_hull_meV_per_atom": 0, "magnetic_order": "none"}, "notes_on_the_results": {"notes": ["Without the coupling, neither edge is a threefold level that lies clear of the other bands, so no split-off energy is given."]}, "run_times": {"this_property": ["r²SCAN+SOC single point with band energies (44 atoms, 18 k-points, with a search for the band edges over many further k-points): 46 s on 16 vCPUs (AMD EPYC)."]}}